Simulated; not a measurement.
{"material": "amorphous SiO₂/largely crystalline HfO₂ with an oxide layer of 75% Sr and 25% V", "family": "dipole layers between amorphous silica and largely crystalline hafnia", "design": {"dopant": "V", "codopant": "Sr", "share": 75}, "added_cations_1e14_per_cm2": {"Sr": 5.44, "V": 1.81}, "method": "Learned potentials made this structure. NEP89 quenched the two films, and PET-MAD relaxed them, and then, with every mass set to 25 u, melted the middle of the stack at 5000 K, held it at 3200 K for 4.5 ps, cooled it to 1400 K in 9 ps and then to 100 K, and relaxed it. r²SCAN at 500 eV (PAW, Γ point, dipole correction) then relaxed it for up to 12 steps, towards 0.12 eV/Å. Atoms tagged 0 stayed where the potentials put them, and those tagged 2 moved as one body. The undoped stacks' and crystalline oxides' values were calculated beforehand in the DFT code, with the same PAW files. A threshold shift is the vacuum step of a blank, which is the same stack with a layer of HfO₂, less this stack's.", "check_against_measurements": "This method missed its check: for six elements, differences between mean shifts were 0.32 V off, where 0.25 was allowed and predicting no change gives 0.44. That supports a large change's direction, and not its size. The other quantities are unchecked. Measured with Sr alone, in other stacks: the most negative of five caps of unknown dose (Kirsch et al., Applied Physics Letters, 2008), whose shifts were 0.25 to 0.6 V in size (Sivasubramani et al., VLSI Symposium 2007). No measured shift was compared for V.", "limits": "There is no silicon channel, gate metal or fixed charge, and the layer was put at the interface by hand. The potentials have no explicit long-range electrostatics. PET-MAD's energies favour large dipoles more than r²SCAN's do, so it probably exaggerates differences between layers. The slab's free faces can set its gap. The melt's height is fixed by an assumed volume for each oxide, which the added thickness mostly repeats.", "note": "This is one small glass. Its step scatters from glass to glass by 0.6 to 1.2 V, depending on the layer, so only the mean of many is a prediction. A state's shares are as the DFT code divides it among the atoms, and another division would give other shares.", "zero_of_the_shifts": "The blank only adds HfO₂ to HfO₂, which should shift nothing, yet its vacuum step lies 0.26 ± 0.05 V from that of the stack with no layer, for an unknown cause. So the zero of these shifts is unsure by about that much, and those from the blank were mostly more negative than the measured ones.", "threshold_shift_of_all_cells_V": {"mean": -0.966, "standard_error": 0.083, "cells": 128, "mean_from_the_stack_with_no_layer": -0.702}, "r2SCAN": {"vacuum_step_hafnia_less_silica_eV": -0.883, "slab_gap_eV": 1.862, "highest_filled_state_shares": {"O": 0.94, "Si": 0.0, "Hf": 0.05, "Sr": 0.01, "V": 0.0}, "lowest_empty_state_shares": {"O": 0.27, "Si": 0.02, "Hf": 0.0, "Sr": 0.0, "V": 0.7}, "threshold_shift_V": -0.61, "largest_force_left_eV_per_angstrom": 0.164, "dopants": {"Sr": {"effective_coordination_number": 5.45, "oxygen_bond_angstrom": 2.534, "share_of_its_oxygens_on_Si": 0.4, "share_of_its_oxygens_on_Hf": 0.52}, "V": {"effective_coordination_number": 3.88, "oxygen_bond_angstrom": 1.709, "share_of_its_oxygens_on_Si": 0.38, "share_of_its_oxygens_on_Hf": 0.25}}, "Si_O_Si_bridges": 45, "oxygens_on_one_Si": 7, "O_O_bonds": 0}, "HSE06_on_that_structure": {"vacuum_step_hafnia_less_silica_eV": -1.045, "slab_gap_eV": 3.046}, "structure_from_the_learned_potentials": {"cell_angstrom": [10.5, 10.5, 29.0], "elements": "O Si Si O O Si Si O O Si O O Si O O O O O Si O O O O O O O O O Si O O Si O O O Si Si O O O Si O O O Si O O Si O O Si Si Si O Si O O O O Si O O Si Si Si O Si Si O O O O Hf Hf O Hf Hf O O O Hf Hf O O O O O O O O O O Hf O O O Hf Hf Hf O O O O O O Hf O Hf O O O O O O O O O Hf Hf Hf O O O Hf O O O Hf O O Hf Hf Hf O O Hf O O Hf O O Hf O Hf O Sr V O O O O Sr Sr O Sr O V Sr Sr O O O O", "tags": "1000101111101001001100001010101011101111000010000101110001101010001001101211121122121222121222211212211122211212112222212111111212112122221111221111111111111111111", "positions_angstrom": [[10.277, 0.094, 9.827], [2.773, 7.508, 5.986], [5.548, 6.995, 6.79], [3.584, 1.217, 7.731], [2.867, 0.95, 10.12], [3.217, 6.475, 8.497], [0.074, 5.041, 10.471], [5.599, 5.503, 13.701], [4.932, 10.0, 9.447], [3.098, 8.927, 13.116], [8.135, 2.504, 9.166], [2.497, 7.604, 7.586], [2.718, 1.083, 11.712], [8.548, 8.969, 5.828], [0.393, 4.509, 6.565], [7.124, 0.835, 14.129], [6.854, 7.806, 7.302], [10.115, 5.268, 8.928], [4.194, 0.923, 9.186], [6.599, 8.083, 10.524], [9.142, 8.653, 8.399], [6.147, 5.694, 6.029], [2.276, 0.732, 5.599], [8.913, 0.657, 7.366], [3.112, 2.62, 12.122], [10.33, 0.14, 5.221], [9.158, 0.207, 12.294], [8.212, 4.478, 7.272], [10.236, 0.882, 11.22], [4.796, 1.503, 5.449], [0.417, 6.436, 11.257], [2.027, 4.667, 6.519], [2.848, 6.755, 10.069], [9.781, 2.377, 10.961], [5.208, 2.091, 9.699], [0.05, 9.358, 8.819], [5.469, 3.687, 9.536], [1.144, 0.784, 12.055], [2.696, 9.36, 14.584], [1.918, 8.337, 12.137], [6.69, 4.342, 6.729], [7.545, 0.778, 5.105], [4.416, 7.71, 5.834], [2.776, 3.269, 6.109], [6.319, 9.588, 10.241], [5.593, 3.934, 7.872], [2.401, 5.958, 5.551], [9.656, 5.201, 7.38], [9.346, 6.672, 6.77], [9.134, 4.614, 11.166], [8.824, 0.057, 5.833], [3.003, 4.156, 11.512], [1.591, 7.491, 10.812], [0.944, 8.372, 9.673], [1.202, 10.078, 5.926], [2.55, 5.073, 8.007], [4.798, 6.534, 8.151], [1.458, 4.217, 10.847], [4.173, 4.354, 10.354], [6.364, 1.635, 5.862], [6.807, 4.177, 10.348], [6.475, 1.238, 7.444], [8.277, 3.197, 10.667], [3.366, 1.736, 6.216], [7.773, 1.135, 8.428], [0.888, 9.844, 7.517], [4.169, 6.154, 13.817], [8.456, 7.984, 7.094], [6.737, 3.186, 5.617], [3.081, 5.257, 12.759], [7.477, 10.494, 9.522], [1.851, 8.677, 5.333], [6.455, 0.632, 18.547], [4.51, 2.138, 23.469], [9.799, 4.274, 19.998], [7.779, 3.477, 19.725], [1.224, 3.314, 19.814], [2.759, 0.99, 23.893], [3.119, 2.278, 19.392], [6.722, 8.027, 15.41], [2.757, 10.056, 22.366], [6.263, 10.054, 22.364], [1.008, 9.595, 18.121], [4.51, 3.391, 21.887], [9.792, 4.296, 16.26], [6.262, 8.681, 23.834], [9.76, 8.68, 23.845], [8.021, 8.643, 21.882], [6.296, 9.882, 20.286], [2.758, 6.242, 23.894], [1.17, 4.169, 18.022], [4.51, 0.666, 22.078], [9.758, 4.8, 22.37], [8.01, 5.919, 22.074], [6.261, 0.989, 23.892], [3.037, 7.43, 19.187], [9.789, 5.46, 17.908], [4.51, 7.389, 23.466], [4.472, 3.814, 19.659], [1.002, 8.643, 21.882], [8.012, 3.393, 21.885], [2.727, 9.799, 20.221], [5.934, 2.394, 19.36], [2.235, 1.357, 16.685], [1.009, 0.67, 22.077], [2.757, 4.802, 22.372], [4.509, 5.916, 22.079], [2.575, 0.568, 18.477], [8.007, 9.668, 18.21], [6.262, 3.431, 23.84], [6.214, 7.554, 19.188], [8.012, 0.67, 22.074], [6.316, 1.111, 16.703], [1.954, 4.433, 15.579], [1.009, 3.391, 21.89], [2.756, 8.682, 23.834], [6.26, 6.241, 23.893], [8.012, 2.136, 23.468], [6.26, 4.803, 22.369], [2.602, 5.6, 16.985], [4.511, 8.641, 21.882], [9.641, 7.157, 19.447], [6.222, 4.717, 20.3], [8.036, 8.382, 19.767], [4.207, 7.716, 13.157], [9.713, 9.706, 20.226], [8.313, 1.668, 18.989], [8.012, 7.389, 23.465], [2.71, 4.648, 20.322], [9.756, 3.428, 23.844], [9.753, 0.314, 18.415], [1.11, 8.103, 19.415], [1.006, 7.39, 23.467], [4.217, 4.83, 17.933], [9.757, 6.237, 23.895], [9.76, 10.051, 22.368], [9.76, 0.986, 23.895], [1.008, 5.917, 22.079], [4.529, 8.624, 19.747], [0.729, 1.484, 19.216], [6.291, 10.352, 11.765], [0.855, 2.832, 16.232], [2.76, 3.431, 23.845], [1.009, 2.136, 23.472], [3.683, 6.369, 15.393], [7.069, 6.278, 11.99], [7.495, 0.797, 12.538], [0.253, 2.531, 14.418], [8.678, 6.797, 16.814], [1.03, 6.717, 17.727], [9.913, 1.281, 16.678], [0.23, 4.928, 13.861], [8.033, 2.551, 15.836], [8.726, 6.531, 13.981], [0.561, 0.033, 14.664], [9.342, 8.97, 15.137], [8.394, 7.624, 15.276], [5.193, 9.972, 15.382], [6.21, 6.191, 17.13], [3.577, 10.387, 12.431], [4.497, 10.098, 18.249], [7.516, 2.435, 11.972], [7.88, 4.55, 18.095]]}, "structure_after_r2SCAN": {"cell_angstrom": [10.5, 10.5, 29.0], "elements": "O Si Si O O Si Si O O Si O O Si O O O O O Si O O O O O O O O O Si O O Si O O O Si Si O O O Si O O O Si O O Si O O Si Si Si O Si O O O O Si O O Si Si Si O Si Si O O O O Hf Hf O Hf Hf O O O Hf Hf O O O O O O O O O O Hf O O O Hf Hf Hf O O O O O O Hf O Hf O O O O O O O O O Hf Hf Hf O O O Hf O O O Hf O O Hf Hf Hf O O Hf O O Hf O O Hf O Hf O Sr V O O O O Sr Sr O Sr O V Sr Sr O O O O", "tags": "1000101111101001001100001010101011101111000010000101110001101010001001101211121122121222121222211212211122211212112222212111111212112122221111221111111111111111111", "positions_angstrom": [[10.347, 0.073, 9.833], [2.773, 7.508, 5.986], [5.548, 6.995, 6.79], [3.584, 1.217, 7.731], [2.893, 0.85, 10.132], [3.217, 6.475, 8.497], [0.053, 4.953, 10.446], [5.399, 5.552, 13.837], [4.952, 9.972, 9.33], [2.858, 8.871, 13.023], [8.067, 2.533, 9.133], [2.497, 7.604, 7.586], [2.69, 1.056, 11.711], [8.548, 8.969, 5.828], [0.393, 4.509, 6.565], [7.059, 0.705, 14.006], [6.854, 7.806, 7.302], [10.115, 5.268, 8.928], [4.198, 0.897, 9.171], [6.586, 8.044, 10.372], [9.142, 8.653, 8.399], [6.147, 5.694, 6.029], [2.276, 0.732, 5.599], [8.913, 0.657, 7.366], [3.127, 2.583, 12.08], [10.33, 0.14, 5.221], [9.113, 0.155, 12.21], [8.212, 4.478, 7.272], [10.21, 0.895, 11.2], [4.796, 1.503, 5.449], [0.428, 6.337, 11.242], [2.027, 4.667, 6.519], [2.854, 6.749, 10.064], [9.72, 2.356, 10.864], [5.197, 2.068, 9.7], [0.05, 9.358, 8.819], [5.445, 3.665, 9.521], [1.112, 0.804, 12.024], [2.295, 9.198, 14.453], [1.739, 8.419, 11.948], [6.69, 4.342, 6.729], [7.545, 0.778, 5.105], [4.416, 7.71, 5.834], [2.776, 3.269, 6.109], [6.308, 9.559, 10.157], [5.593, 3.934, 7.872], [2.401, 5.958, 5.551], [9.656, 5.201, 7.38], [9.346, 6.672, 6.77], [9.097, 4.591, 11.154], [8.824, 0.057, 5.833], [2.951, 4.094, 11.44], [1.526, 7.427, 10.718], [0.856, 8.212, 9.539], [1.202, 10.078, 5.926], [2.55, 5.073, 8.007], [4.798, 6.534, 8.151], [1.44, 4.117, 10.733], [4.132, 4.325, 10.299], [6.364, 1.635, 5.862], [6.759, 4.173, 10.362], [6.475, 1.238, 7.444], [8.222, 3.191, 10.652], [3.366, 1.736, 6.216], [7.773, 1.135, 8.428], [0.888, 9.844, 7.517], [3.923, 6.148, 13.733], [8.456, 7.984, 7.094], [6.737, 3.186, 5.617], [3.018, 5.223, 12.628], [7.497, 10.511, 9.542], [1.851, 8.677, 5.333], [5.837, 0.528, 18.022], [3.865, 1.957, 22.853], [9.157, 4.109, 19.424], [7.161, 3.289, 19.146], [0.603, 3.084, 19.232], [2.114, 0.809, 23.277], [2.481, 2.086, 18.837], [6.318, 8.234, 15.018], [2.112, 9.875, 21.75], [5.617, 9.873, 21.748], [0.427, 9.482, 17.454], [3.864, 3.21, 21.271], [9.27, 4.366, 15.716], [5.616, 8.5, 23.218], [9.115, 8.499, 23.229], [7.375, 8.462, 21.266], [5.642, 9.697, 19.691], [2.112, 6.061, 23.278], [0.564, 4.13, 17.555], [3.864, 0.486, 21.462], [9.112, 4.619, 21.754], [7.364, 5.738, 21.458], [5.615, 0.808, 23.276], [2.439, 7.265, 18.417], [9.203, 5.339, 17.495], [3.864, 7.208, 22.85], [3.863, 3.605, 19.122], [0.356, 8.462, 21.266], [7.367, 3.212, 21.269], [2.059, 9.575, 19.588], [5.344, 2.173, 19.018], [1.699, 1.296, 16.09], [0.363, 0.489, 21.461], [2.111, 4.621, 21.756], [3.863, 5.735, 21.463], [1.94, 0.42, 17.861], [7.291, 9.55, 17.63], [5.616, 3.25, 23.224], [5.573, 7.395, 18.584], [7.366, 0.489, 21.458], [5.61, 1.275, 16.265], [1.469, 4.595, 15.21], [0.363, 3.21, 21.274], [2.11, 8.501, 23.218], [5.614, 6.06, 23.277], [7.366, 1.956, 22.852], [5.614, 4.622, 21.753], [2.075, 5.665, 16.745], [3.865, 8.46, 21.266], [9.001, 6.995, 18.998], [5.611, 4.561, 19.688], [7.385, 8.232, 19.154], [3.99, 7.683, 13.018], [9.134, 9.534, 19.514], [7.71, 1.525, 18.306], [7.366, 7.208, 22.849], [2.087, 4.465, 19.722], [9.11, 3.248, 23.228], [9.109, 0.116, 17.585], [0.415, 8.06, 18.855], [0.361, 7.209, 22.851], [3.668, 4.647, 17.439], [9.111, 6.056, 23.279], [9.114, 9.87, 21.752], [9.114, 0.805, 23.279], [0.362, 5.736, 21.463], [3.908, 8.462, 19.108], [0.087, 1.293, 18.552], [6.2, 10.263, 11.694], [0.4, 2.889, 15.671], [2.114, 3.25, 23.229], [0.363, 1.955, 22.856], [3.314, 6.419, 15.229], [6.803, 6.383, 11.979], [7.427, 0.722, 12.441], [-0.048, 2.664, 13.851], [8.002, 6.772, 16.507], [0.308, 6.672, 17.247], [9.397, 1.423, 16.107], [-0.239, 5.179, 13.638], [7.435, 2.71, 15.541], [8.513, 7.062, 13.749], [0.198, -0.04, 14.419], [8.905, 9.262, 15.561], [7.965, 7.89, 15.17], [4.687, 10.064, 15.017], [5.61, 6.01, 16.527], [3.484, 10.362, 12.518], [3.896, 9.967, 17.653], [7.463, 2.387, 11.936], [7.28, 4.347, 17.49]]}, "run_times": ["melt and quench of 2 cells with the learned potential PET-MAD, 64 runs (163 atoms): 2,560 to 5,248 s each on 4 vCPUs (AMD EPYC, Intel Xeon).", "r²SCAN relaxation, 128 runs (163 atoms): 107 to 1,574 s each on 16 vCPUs (AMD EPYC, Intel Xeon).", "HSE06 single point, 4 runs (163 atoms): 439 to 1,027 s each on 16 vCPUs (AMD EPYC, Intel Xeon)."]}